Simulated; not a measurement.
{"formula": "ScMnP", "space_group": "P-62m", "property": "relaxed structure and formation energy", "method": {"name": "r²SCAN", "program": "dft", "known_error": "On magnetic metals in our tests, it missed measured formation enthalpies by 0.08 eV per atom and volumes by 2% on average. Its competing phases and elements may have used any of our builds. Put on one zero, their energies agreed within 0.13 meV per atom in nine of ten, but about one magnetic run in fifty ended in another state."}, "notes": ["A learned potential took the relaxation's first steps, and DFT finished it. No distortion of lower symmetry was looked for, except any that an order of spins or orbitals brings, so the crystal may be unstable against one.", "The hull is built from a list of measured and predicted phases of these elements, in the same method. Most of those were relaxed by a learned potential and then loosely by DFT, which in a few left the potential's cell as it was.", "In our tests the cohesive energies of 22 transition metals missed by 0.4 eV per atom on average, and a compound carries its elements' errors in proportion.", "The states at the Fermi level are averaged over about 0.1 eV.", "A label such as P1 counts that element's sites, in the structure's order.", "r²SCAN can give a metal moments that are too large, or that the real one lacks, and can choose the wrong order.", "r²SCAN's large moments on Mn made several metals' volumes over 5% too large in our tests."], "caution": "Some of these results are doubtful; see the notes after them.", "values": {"formation_energy_eV_per_atom": -1.105, "energy_above_hull_meV_per_atom": 24, "cohesive_energy_eV_per_atom": 4.65, "band_gap_eV": 0.0, "states_at_fermi_level_per_eV_per_atom": 0.32, "unenhanced_sommerfeld_coefficient_mJ_per_K2_per_mol_of_atoms": 0.75, "density_g_per_cm3": 4.71, "volume_Å3_per_atom": 15.36, "magnetic_order": "ferromagnetic", "kind_of_order_is_decided_in_this_method": true, "net_moment_μB_per_formula_unit": 2.9, "dimensions_of_bonding": 3, "is_polar": false, "nearest_neighbours_Å": {"Mn–P": 2.45, "Sc–P": 2.67}, "neighbours": {"Sc": "5 P (1 at 2.67 and 4 at 2.72 Å), 6 Mn (2 at 2.95 and 4 at 2.97 Å) and 4 Sc at 3.45 Å", "Mn": "4 P (2 at 2.45 and 2 at 2.54 Å), 2 Mn at 2.78 Å and 6 Sc (2 at 2.95 and 4 at 2.97 Å) [MnP₄ tetrahedron, angles 97 to 116°]", "P1": "6 Mn at 2.45 Å and 3 Sc at 2.67 Å [PMn₆Sc₃ tricapped trigonal prism]", "P2": "3 Mn at 2.54 Å and 6 Sc at 2.72 Å [PMn₃Sc₆ tricapped trigonal prism]"}, "lowest_mixture_of_other_formulas": [{"formula": "ScP", "space_group": "Fm-3m", "share_of_atoms": 0.667, "formation_energy_eV_per_atom": -1.693, "structure_is_from": "the Materials Project"}, {"formula": "Mn", "share_of_atoms": 0.333}], "energy_above_that_mixture_meV_per_atom": 24}, "structure": {"cell": {"a": 6.574, "c": 3.694}, "sites": [["Sc", "3f", 0.4067, 0, 0], ["Mn", "3g", 0.7558, 0, 0.5], ["P", "1a", 0, 0, 0], ["P", "2d", "1/3", "2/3", 0.5]], "relaxed_in": "r²SCAN", "before_relaxation": {"source": "a calculated one from the Alexandria database", "space_group": "P-62m", "cell": {"a": 6.522, "c": 3.389}, "sites": [["Sc", "3f", 0.4042, 0, 0], ["Mn", "3g", 0.7538, 0, 0.5], ["P", "1a", 0, 0, 0], ["P", "2d", "1/3", "2/3", 0.5]]}}, "notes_on_the_results": {"notes": ["Through its 5 P, Sc shares edges with 6 Sc and 6 Mn, and corners with 10 Sc (Sc–P–Sc 120 to 137°) and 6 Mn. Through its 4 P, Mn shares edges with 6 Sc and 2 Mn, and corners with 6 Sc and 10 Mn (Mn–P–Mn 98 to 142°).", "The formation energy is relative to hcp Sc (ferromagnetic in r²SCAN, unlike the real metal; the moments lower that metal by about 40 meV per Sc atom), antiferromagnetic δ-Mn (lower in r²SCAN than its usual form) and black P (measured enthalpies usually start from red P or else from white P, which lies higher).", "Another structure of this formula, one built by analogy with a form of ScNiP, in space group Pnma, lies 2 meV per atom above the crystal, which counts as a tie, and has nearly the same volume."]}, "run_times": {"relaxation_and_ground_state": ["The learned potential PET-OMat, first guess at the structure, which DFT may not use (9 atoms): 11 s on 4 vCPUs (AMD EPYC).", "r²SCAN single point, 10 runs (spin-polarised): from 8 s (9 atoms, 270 k-points, light settings) to 32 s (9 atoms, 832 k-points) on 4 vCPUs (AMD EPYC), summing to 3.1 min.", "r²SCAN single point, 11 runs (spin-polarised): from 10 s to 35 s (both of those: 18 atoms, 180 k-points, light settings) on 16 vCPUs, summing to 3.5 min.", "r²SCAN relaxation, 3 runs (spin-polarised): from 19 s (9 atoms, 396 k-points, 7 steps) to 53 s (18 atoms, 144 k-points, 5 steps) on 16 vCPUs (AMD EPYC), summing to 1.7 min.", "r²SCAN single point with band energies (9 atoms, 832 k-points, bands at 148 k-points, spin-polarised): 20 s on 16 vCPUs (AMD EPYC).", "Together these used 1.7 vCPU-hours."]}}